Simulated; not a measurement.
{"formula": "Sc2Bi", "space_group": "P4/nmm", "property": "magnetic moments under pressure", "method": {"name": "r²SCAN, from cells of slightly less and more volume with the shape and atoms relaxed, at 0 K", "program": "dft", "known_error": "In our tests of r²SCAN on three strongly magnetic metals, the net moment's fall with pressure was within 12% of the measured one in two of them, but three times too small in YFe₂, and in 29 crystals whose d ln m/d ln V was 1 or more, another meta-GGA found no magnetic order in half, and typically differed by a factor of two in the rest."}, "notes": ["The values leave out spin–orbit coupling.", "The remaining notes are on the crystal's structure and ground state.", "r²SCAN can give a metal moments that are too large, or that the real one lacks, and can choose the wrong order."], "caution": "The crystal's structure or ground state is in some doubt; see the notes after the results.", "values": {"log_moment_slope_with_log_volume": 1.2, "hydrostatic_bulk_modulus_GPa": 67.4}, "structure": {"origin_choice": 2, "cell": {"a": 4.296, "c": 7.986}, "sites": [["Sc", "2a", 0.75, 0.25, 0], ["Sc", "2c", 0.25, 0.25, 0.3389], ["Bi", "2c", 0.25, 0.25, 0.7158]], "relaxed_in": "r²SCAN", "starting_structure": "a calculated one from the Open Quantum Materials Database"}, "ground_state": {"method": "r²SCAN", "program": "dft", "energy_above_hull_meV_per_atom": 0, "magnetic_order": "ferromagnetic", "kind_of_order_is_decided_in_this_method": false}, "notes_on_the_results": {"notes": ["With 2% less and more volume (steps of 0.02 in ln V), and the shape and atoms relaxed, in the same magnetic order, the pressure changes by +1.41 and −1.29 GPa, which is a bulk modulus of 67.4 GPa. Each 1% of volume changes a by 0.36% and c by 0.28%.", "The integral of the spin density's size, which is 0.19 μB per atom, changes by −2.32% when squeezed and by +2.46% when stretched, so d ln m/d ln V is 1.20. The net moment changes by −0.013 and +0.014 μB per formula unit.", "The remaining notes are on the crystal's structure and ground state.", "The magnetic order is undecided, since the lowest states are too close to rank with confidence."]}, "run_times": {"this_property": ["r²SCAN relaxation in a fixed cell, 5 runs (6 atoms, 576 k-points, spin-polarised): from 9 s (1 step) to 15 s (2 steps) on 16 vCPUs (AMD EPYC), summing to 57 s."]}}